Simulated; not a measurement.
{"formula": "KCuGaF6", "space_group": "P2_1/c", "property": "lattice thermal conductivity", "of": {"temperature_K": 600}, "method": {"name": "the phonons' Boltzmann equation with three-phonon, four-phonon and isotope scattering but none by spins, and wave-like tunnelling between branches, on forces from r²SCAN", "program": "The DFT code, phono3py 4.13 and FourPhonon 1.3, with our own scripts for the force constants", "known_error": "In our tests near 300 K, some in PBEsol, crystals that were too anharmonic for this method or had imaginary modes came out at 0.3 to 4 times the measured value."}, "notes": ["The forces are those of the antiferromagnetic state that was calculated, at 0 K. Heat that the spins carry is left out, and so is their scattering of phonons. That scattering would lower the lattice's part, above all where the spins are disordered. In our test at 300 K, MnF₂, MnO and MnTe, and NiO and Fe₂O₃ with a U, came out at 0.7 to 1.4 times their measured conductivities, but Cr₂O₃ at 3.4 times.", "An element's sites are numbered in the order in which the structure lists them.", "Wavevectors q are in the reciprocal axes of the conventional cell.", "The remaining notes are on the crystal's structure and ground state.", "r²SCAN can choose the wrong magnetic order, or give one to a crystal that really has none."], "caution": "Some of these results are doubtful; see the notes after them.", "structure": {"cell": {"a": 7.294, "b": 9.879, "c": 6.697, "beta": 93.62}, "sites": [["K", "4e", 0.2406, 0.1147, 0.5004], ["Cu", "4e", 0.255, 0.7343, 0.8211], ["Ga", "2a", 0, 0, 0], ["Ga", "2b", 0.5, 0, 0], ["F", "4e", 0.0253, 0.1642, 0.1323], ["F", "4e", 0.0751, 0.5897, 0.7417], ["F", "4e", 0.2457, 0.0188, 0.9148], ["F", "4e", 0.2449, 0.6657, 0.0817], ["F", "4e", 0.445, 0.5566, 0.7533], ["F", "4e", 0.4918, 0.6819, 0.4064]], "relaxed_in": "r²SCAN", "starting_structure": "a measured one from the Crystallography Open Database"}, "values": {"conductivity_W_per_m_K": null}, "ground_state": {"method": "r²SCAN", "program": "dft", "energy_above_hull_meV_per_atom": 0, "magnetic_order": "antiferromagnetic"}, "notes_on_the_results": {"notes": ["The conductivity isn't settled, since at 600 K the calculated widths of its phonons are on average 17.1% of their frequencies, counting none as over 100%, and we trust this perturbation theory only up to 8%. Without four-phonon scattering, whose calculated rates are unsure once they are so high, the mean width would be 10.1%. The fitted force constants give no imaginary phonon.", "The solution itself came to 0.92 W/(m K), as a mean over directions. That and the figures below may be far off, and count as no values. In our tests, crystals that were too anharmonic mostly came out at 0.4 to 0.9 times their measured conductivities, but CuI at 4 times. The force constants were fitted to the forces in 70 randomly displaced supercells, with Born charges found by perturbation theory with PBEsol+U, on the crystal as relaxed in that, with a U of 7 eV on Cu.", "By direction, the solution came to 1.05 W/(m K) along a, 0.85 along b and 0.86 along c, and its principal values are 0.84, 0.85 and 1.08. The lowest lies 17° from c.", "The heat capacity is 2.96 MJ/(m³ K). In displacements as large as classical thermal motion's, the cubic forces are 28% of the harmonic ones. The strongest bonds set that figure, which says little of a loosely held atom. Over all the modes, most of which carry little heat, the phonons' widths are on average 17.1% of their frequencies, and would be 10.1% without four-phonon scattering. Four-phonon collisions make 30% of the scattering of those that carry the heat.", "Half of the heat is carried by phonons below 56 cm⁻¹, and nine tenths below 481, in a spectrum that reaches 603. Half is carried by free paths of over 0.62 nm, in modes that hold 1.5% of the heat capacity. Half is carried by phonons that are faster than 1.9 km/s, and half by those that live longer than 0.44 ps. These medians follow whichever modes still carry the heat, so more scattering can raise them.", "By frequency, in steps of 100 cm⁻¹ from zero, the shares of the heat are 60, 9, 9, 6, 7 and 9%. By branch, counted from the lowest at each wavevector, the first 6 carry 10, 25, 15, 3, 1 and 1%, and the other 102 together 45%.", "These are the 8 modes with the largest shares of the heat on this mesh of 125 wavevectors, each with its number of equivalent wavevectors, its frequency, speed and lifetime, and their joint share: branch 2 at q = (0, 1/5, 0), ×2, 18 cm⁻¹, 2.7 km/s, 9.6 ps, 5.6%; branch 3 at q = (0, 0, 1/5), ×2, 46 cm⁻¹, 4.3 km/s, 1.6 ps, 4.0%; branch 2 at q = (0, 0, 1/5), ×2, 26 cm⁻¹, 2.6 km/s, 3.8 ps, 3.5%; branch 3 at q = (1/5, 0, 0), ×2, 46 cm⁻¹, 4.1 km/s, 1.4 ps, 3.1%; branch 3 at q = (0, 1/5, 0), ×2, 30 cm⁻¹, 4.2 km/s, 2.1 ps, 3.0%; branch 2 at q = (0, 1/5, 1/5), ×4, 32 cm⁻¹, 2.5 km/s, 2.0 ps, 2.8%; branch 2 at q = (1/5, 1/5, 1/5), ×4, 44 cm⁻¹, 2.5 km/s, 1.5 ps, 1.7%; branch 2 at q = (1/5, 1/5, −1/5), ×4, 42 cm⁻¹, 2.4 km/s, 1.4 ps, 1.5%. The modes nearest Γ also stand for the longer waves that the mesh misses, so their shares, and those of the lowest frequencies, depend on the mesh. The four-phonon rates are sampled at random, so the lifetime and share of a mode that is scattered mostly that way can be far off.", "It would be 12% higher without four-phonon scattering, the same with one isotope of each element, and the same by relaxation times, which treat every collision as resisting the flow. Tunnelling between modes gives 77% of it, or 0.71 W/(m K), which is left out of the shares of the heat above. Our own correction for the longest sound waves, which phono3py's mesh samples poorly, gives 3% of the conductivity. In grains of 100 nm, whose walls scatter every phonon, it is 0.91 W/(m K), or 99% as much. That includes 0.71 W/(m K) of tunnelling, which was calculated again with the walls' scattering added to the modes' widths. Of the heat in those grains, tunnelling aside, half is carried below 59 cm⁻¹ and nine tenths below 488, and the lowest three branches carry 49%. With tunnelling, the conductivity within such a grain is 1.04 W/(m K) along a, 0.84 along b and 0.86 along c. Tunnelling isn't calculated again for the mean values without four-phonon scattering and with one isotope of each element, but is held at 0.71 W/(m K).", "By the fitted force constants, the lowest optical mode at Γ is 51 cm⁻¹, moving the atoms mostly along a, with 37% of its kinetic energy on F (11% on F5), 33% on Ga (19% on Ga2 and 14% on Ga1) and 22% on K; and the lowest mode of the waves that double the cell, at q = (0, 1/2, 0), is 37 cm⁻¹, moving the atoms mostly along a, with 39% of its kinetic energy on F, 27% on Ga (14% on Ga2 and 13% on Ga1), 19% on K and 16% on Cu. Under 40 cm⁻¹ the fit can be off by tens of cm⁻¹, and can hide a weak instability. A mode can be low because its atoms are heavy, so these shares needn't show which atom is held most loosely.", "At 600 K its phonons are strongly damped. Heat then also shifts their frequencies, which is left out, and can change the value by a third or more.", "A separate calculation of its harmonic spectrum, by frozen waves, found no imaginary mode at its own wavevectors.", "The remaining notes are on the crystal's structure and ground state.", "Without a U, the gap in r²SCAN of a compound with moments on an open d shell can be several times too narrow."]}, "run_times": {"this_property": ["Drawing of randomly displaced supercells: 4 s on 4 vCPUs (AMD EPYC).", "r²SCAN single point, 74 runs (spin-polarised): from 43 s (108 atoms, 4 k-points) to 5.2 min (180 atoms, 12 k-points) on 16 vCPUs, summing to 2.4 h.", "PBEsol+U single point, 2 runs (36 atoms, 24 k-points, spin-polarised): 68 to 75 s each on 4 vCPUs (Intel Xeon).", "PBEsol+U single point (36 atoms, 90 k-points, spin-polarised): 87 s on 16 vCPUs (Intel Xeon).", "PBEsol+U search for the lowest filling of the orbitals (36 atoms, 6 k-points, spin-polarised, light settings): 3.5 min on 4 vCPUs (Intel Xeon).", "PBEsol+U relaxation (36 atoms, 24 k-points, spin-polarised, 8 steps): 1.7 min on 16 vCPUs (Intel Xeon).", "PBEsol+U single point with band energies, 3 runs (36 atoms, 90 k-points, spin-polarised): from 92 s (bands at 31 k-points) to 3.0 min (bands at 65 k-points) on 16 vCPUs (Intel Xeon), summing to 6.2 min.", "PBEsol+U DFPT permittivity and Born charges with their ground state (36 atoms, 24 k-points, further k-points of its own for the field's response, spin-polarised): 1.9 min on 16 vCPUs (Intel Xeon).", "phono3py and FourPhonon, phonon Boltzmann transport with three-phonon scattering and randomly sampled four-phonon processes, after a fit of force constants to given forces (36 atoms, 125 three-phonon q-points): 11 min on 16 vCPUs (AMD EPYC).", "Together these used 45 vCPU-hours."]}}